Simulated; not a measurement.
{"formula": "Ca2WMoO6", "space_group": "C2/m", "property": "electric field gradients and quadrupole couplings", "method": {"name": "r²SCAN+U (U = 3 eV on W and 2.7 eV on Mo)", "program": "dft", "known_error": "In our tests on 74 crystals, none a known magnet or with a U, 83 quadrupole couplings lay typically 10% from the measured ones, but small ones can be far off, and in four salts with nearly degenerate d orbitals Fe's Mössbauer splittings were mostly 1.6 to 3 times too large."}, "notes": ["The gradients are for atoms at rest. Vzz is the tensor's principal value of largest size. A coupling is the size of eQVzz/h, for the isotope's tabulated quadrupole moment Q (Stone, IAEA, INDC(NDS)-0833, 2021). A site's number counts its element's sites in the structure's order.", "Spin–orbit coupling is left out, which can move the gradients at and beside W. In our tests it moved some heavy elements' by next to nothing, and Bi's in Bi₂Se₃ by over half.", "We haven't compared a gradient at W with measurement, so the known error doesn't cover it.", "The gradients are those of the magnetic state, whose order, uneven filling of the orbitals or slight distortion can give a site a gradient or an asymmetry that the structure's symmetry forbids. Where it makes a site's atoms differ, the largest is given. An NQR line leaves out the hyperfine field of that order, which would split it.", "The remaining notes are on the crystal's structure and ground state.", "The gap in r²SCAN+U may be too narrow, but a U on Mo or W can also open a gap in a crystal that is really a metal.", "The magnetic orders were compared without spin–orbit coupling, which is strong on W, and can change which is lowest.", "r²SCAN+U can choose the wrong magnetic order, or give one to a crystal that really has none."], "caution": "The crystal's structure or ground state is in some doubt; see the notes after the results.", "structure": {"cell": {"a": 9.555, "b": 5.643, "c": 5.609, "beta": 125.7}, "sites": [["Ca", "4i", 0.2508, 0, 0.7771], ["W", "2a", 0, 0, 0], ["Mo", "2d", 0, 0.5, 0.5], ["O", "4i", 0.2349, 0, 0.3418], ["O", "8j", 0.0609, 0.2445, 0.8172]], "relaxed_in": "r²SCAN+U (U = 3 eV on W and 2.7 eV on Mo)", "starting_structure": "a calculated one from the Alexandria database"}, "values": {"sites": {"Ca": {"Vzz_1e21_V_per_m2": -2.02, "asymmetry": 0.37, "isotope": "43Ca", "quadrupole_coupling_size_MHz": 1.99, "highest_NQR_line_MHz": 0.42}, "W": {"Vzz_1e21_V_per_m2": 14.0, "asymmetry": 0.3}, "Mo": {"Vzz_1e21_V_per_m2": 5.33, "asymmetry": 0.34, "isotope": "95Mo", "quadrupole_coupling_size_MHz": 2.83, "highest_NQR_line_MHz": 0.832}, "O1": {"Vzz_1e21_V_per_m2": 2.99, "asymmetry": 0.45, "Vzz_axis": "towards a neighbouring Mo", "isotope": "17O", "quadrupole_coupling_size_MHz": 1.85, "highest_NQR_line_MHz": 0.536}, "O2": {"Vzz_1e21_V_per_m2": 4.81, "asymmetry": 0.37, "Vzz_axis": "towards a neighbouring Mo", "isotope": "17O", "quadrupole_coupling_size_MHz": 2.98, "highest_NQR_line_MHz": 0.871}}}, "ground_state": {"method": "r²SCAN+U", "program": "dft", "energy_above_hull_meV_per_atom": 45, "magnetic_order": "ferrimagnetic", "kind_of_order_is_decided_in_this_method": false}, "notes_on_the_results": {"notes": ["By Löwdin's projections, O1's p orbital along the axis of Vzz holds 1.62 electrons, and the two across it 1.70 each on average; O2's p orbital along the axis of Vzz holds 1.60 electrons, and the two across it 1.72 each on average. These counts move charge from anions to cations, so they compare only between sites with like neighbours, and to about 0.03 electron. In our tests an imbalance of under 0.2 electron followed the gradient poorly.", "The remaining notes are on the crystal's structure and ground state.", "Another structure of this formula, one from the Materials Project in space group P2_1/c, lies 26 meV per atom below the crystal.", "The lowest calculated mixture of competing phases rests on the fitted energy of Mo, with which that metal's compounds are usually off by 0.1 eV for each of its atoms, and seldom by over 0.3. Alloys and other metal-rich compounds of Mo are left out in r²SCAN+U, and one of them might lower the mixture.", "The magnetic order is undecided, since the runs disagree on how the lowest states rank.", "Against the structure on which the magnetic orders were first compared, the lowest one's relaxation strains the crystal by up to 1.9% and shifts atoms by up to 0.05 Å.", "The electrons with a U may settle in several states, and this is the lowest that a search found in this cell."]}, "run_times": {"this_property": ["r²SCAN+U single point with electric field gradients (10 atoms, 300 k-points, spin-polarised): 9 s on 16 vCPUs (AMD EPYC).", "r²SCAN+U single point (10 atoms, 300 k-points, spin-polarised): 13 s on 16 vCPUs (AMD EPYC).", "Together these used 5.9 vCPU-minutes."]}}